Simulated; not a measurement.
{"formula": "CaYCuS3", "space_group": "Pnma", "property": "band gap under pressure", "method": {"name": "r²SCAN, from cells of slightly less and more volume with the shape and atoms relaxed, at 0 K", "program": "dft", "known_error": "In our tests of r²SCAN on nine mostly stiff crystals without moments, the gap's dE/d ln V was on average 1.0 eV from the measured one and its dE/dP 7 meV per GPa, though a soft crystal's error per GPa can be many times that."}, "notes": ["The remaining notes are on the crystal's structure and ground state.", "r²SCAN puts Cu's and Ag's filled d levels too high, so such a compound's gap is typically 0.6 to 1.1 eV too narrow, and can close."], "caution": "Some of these results are doubtful; see the notes after them.", "structure": {"cell": {"a": 10.252, "b": 3.847, "c": 12.556}, "sites": [["Ca", "4c", 0.2144, 0.25, 0.0006], ["Y", "4c", 0.4795, 0.25, 0.2376], ["Cu", "4c", 0.2698, 0.25, 0.7266], ["S", "4c", 0.1035, 0.25, 0.6033], ["S", "4c", 0.236, 0.25, 0.3345], ["S", "4c", 0.4507, 0.25, 0.6159]], "relaxed_in": "r²SCAN", "starting_structure": "a calculated one from the Open Quantum Materials Database"}, "values": {"gap_slope_with_pressure_meV_per_GPa": -5.6, "gap_slope_with_log_volume_eV": 0.36, "least_direct_gap_slope_with_log_volume_eV": 0.36, "hydrostatic_bulk_modulus_GPa": 62.9}, "ground_state": {"method": "r²SCAN", "program": "dft", "energy_above_hull_meV_per_atom": 0, "band_gap_eV": 1.52, "magnetic_order": "none"}, "notes_on_the_results": {"notes": ["With 2% less and more volume (steps of 0.02 in ln V), and the shape and atoms relaxed, the pressure changes by +1.32 and −1.20 GPa, which is a bulk modulus of 62.9 GPa. Each 1% of volume changes a by 0.32%, b by 0.26% and c by 0.43%.", "The r²SCAN gap changes by −8 meV when squeezed and by +6 meV when stretched, so dE/d ln V is 0.36 eV and dE/dP is −5.6 meV per GPa.", "The gap stays direct, so the least direct gap has nearly the same slope.", "A slope of under 1 eV in the volume is within the method's error, so even its sign is unsure."]}, "run_times": {"this_property": ["r²SCAN relaxation in a fixed cell, 6 runs (24 atoms, 84 k-points): from 16 s (2 steps) to 30 s (4 steps) on 16 vCPUs, summing to 2.2 min.", "r²SCAN single point with band energies, 3 runs (24 atoms, 20 k-points): from 8 s (bands at 28 k-points) to 16 s (bands at 24 k-points) on 16 vCPUs (AMD EPYC), summing to 35 s.", "Together these used 45 vCPU-minutes."]}}